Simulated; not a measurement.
{"formula": "Sc5SbTe4", "space_group": "Immm", "property": "relaxed structure and formation energy", "method": {"name": "r²SCAN+rVV10", "program": "dft", "known_error": "On compounds with a large volume per atom in our tests, it missed measured formation enthalpies by 0.06 eV per atom and volumes by 1.7% on average. Its competing phases and elements may have used any of our builds. Put on one zero, their energies agreed within 0.13 meV per atom in nine of ten, but about one magnetic run in fifty ended in another state."}, "notes": ["A learned potential took the relaxation's first steps, and DFT finished it. No distortion of lower symmetry was looked for, except any that an order of spins or orbitals brings, so the crystal may be unstable against one.", "The values with spin–orbit coupling rest on a further run, with no atom moved. All the others leave it out.", "The hull is built from a list of measured and predicted phases of these elements, in the same method. Most of those were relaxed by a learned potential and then loosely by DFT, which in a few left the potential's cell as it was.", "In our tests the cohesive energies of 22 transition metals missed by 0.4 eV per atom on average, and a compound carries its elements' errors in proportion.", "The states at the Fermi level are averaged over about 0.1 eV.", "A label such as Sc1 counts that element's sites, in the structure's order.", "The formation energy is relative to hcp Sc (ferromagnetic in r²SCAN+rVV10, unlike the real metal; the moments lower that metal by about 40 meV per Sc atom), rhombohedral Sb and trigonal Te.", "Our list of phases has no other structure of this formula, so none was compared."], "structure": {"cell": {"a": 4.138, "b": 5.853, "c": 20.777}, "sites": [["Sc", "2a", 0, 0, 0], ["Sc", "4i", 0, 0, 0.2014], ["Sc", "4i", 0, 0, 0.4038], ["Sb", "2d", 0.5, 0, 0.5], ["Te", "4j", 0.5, 0, 0.1009], ["Te", "4j", 0.5, 0, 0.3013]], "relaxed_in": "r²SCAN+rVV10", "before_relaxation": {"source": "a calculated one from the Alexandria database", "space_group": "Immm", "cell": {"a": 4.169, "b": 5.877, "c": 20.858}, "sites": [["Sc", "2a", 0, 0, 0], ["Sc", "4i", 0, 0, 0.2011], ["Sc", "4i", 0, 0, 0.4038], ["Sb", "2d", 0.5, 0, 0.5], ["Te", "4j", 0.5, 0, 0.1007], ["Te", "4j", 0.5, 0, 0.3013]]}}, "values": {"formation_energy_eV_per_atom": -1.275, "energy_above_hull_meV_per_atom": 57, "cohesive_energy_eV_per_atom": 4.66, "band_gap_eV": 0.0, "states_at_fermi_level_per_eV_per_atom": 0.66, "unenhanced_sommerfeld_coefficient_mJ_per_K2_per_mol_of_atoms": 1.54, "density_g_per_cm3": 5.66, "volume_Å3_per_atom": 25.16, "magnetic_order": "none", "formation_energy_with_spin_orbit_eV_per_atom": -1.267, "band_gap_with_spin_orbit_eV": 0.0, "states_at_fermi_level_with_spin_orbit_per_eV_per_atom": 0.65, "dimensions_of_bonding": 3, "is_polar": false, "nearest_neighbours_Å": {"Sc–Sb": 2.88, "Sc–Te": 2.93}, "neighbours": {"Sc1": "2 Sb at 2.93 Å and 4 Te at 2.94 Å", "Sc2": "6 Te (4 at 2.93 and 2 at 2.94 Å) [ScTe₆ octahedron]", "Sc3": "2 Sb at 2.88 Å and 4 Te (2 at 2.93 and 2 at 2.97 Å)", "Sb": "6 Sc (4 at 2.88 and 2 at 2.93 Å) [octahedron]", "Te1": "6 Sc (2 at 2.93 and 4 at 2.94 Å)", "Te2": "6 Sc (4 at 2.93 and 2 at 2.97 Å)"}, "shortest_distances_of_other_pairs_Å": {"Sc–Sc": 4.0}, "lowest_mixture_of_other_formulas": [{"formula": "ScTe", "space_group": "P6_3/mmc", "share_of_atoms": 0.6, "formation_energy_eV_per_atom": -1.363, "structure_is_from": "the Materials Project"}, {"formula": "Sc2SbTe", "space_group": "P6_3/mmc", "share_of_atoms": 0.4, "formation_energy_eV_per_atom": -1.286, "structure_is_by_analogy": true}], "energy_above_that_mixture_meV_per_atom": 57}, "notes_on_the_results": {"notes": ["Through its 4 Te, Sc1 shares edges with 4 Sc, and corners with 12 Sc (Sc–Te–Sc 89 to 180°). Through its 6 Te, Sc2 shares edges with 12 Sc, and corners with 6 Sc (Sc–Te–Sc 178 to 180°). Through its 4 Te, Sc3 shares edges with 5 Sc, and corners with 10 Sc (Sc–Te–Sc 88 to 179°). That count leaves out Sb.", "No lower state came from starting with parallel or opposed spins."]}, "run_times": {"relaxation_and_ground_state": ["The learned potential PET-MAD, first guess at the structure, which DFT may not use (10 atoms): 18 s on 4 vCPUs (AMD EPYC).", "r²SCAN+rVV10 single point, 6 runs (10 atoms): from 14 s (120 k-points, light settings) to 37 s (120 k-points, spin-polarised, light settings) on 4 vCPUs (AMD EPYC), summing to 2.2 min.", "r²SCAN+rVV10 single point, 5 runs: from 7 s (10 atoms, 336 k-points) to 21 s (20 atoms, 60 k-points, spin-polarised, light settings) on 16 vCPUs (AMD EPYC), summing to 70 s.", "r²SCAN+rVV10 relaxation, 2 runs (10 atoms): 10 s (336 k-points, 4 steps) and 15 s (200 k-points, 5 steps) on 16 vCPUs (AMD EPYC).", "r²SCAN+rVV10 single point with band energies (10 atoms, 240 k-points, bands at 185 k-points): 16 s on 16 vCPUs (AMD EPYC).", "r²SCAN+rVV10 single point with density of states (10 atoms, 100 k-points, 800-point k-mesh for the density of states): 12 s on 16 vCPUs (AMD EPYC).", "r²SCAN+rVV10+SOC single point with density of states (10 atoms, 100 k-points, 800-point k-mesh for the density of states): 50 s on 16 vCPUs (AMD EPYC).", "Together these used 56 vCPU-minutes."]}}